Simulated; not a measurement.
{"formula": "Ho5YN6", "space_group": "C2/m", "property": "relaxed structure and formation energy", "method": {"name": "r²SCAN", "program": "our DFT code", "known_error": "On compounds of trivalent lanthanides with 4f in the core in our tests, it missed measured volumes by 1.5% and five formation enthalpies by 0.1 eV per atom on average. Its competing phases and elements may have used any of our builds. Put on one zero, their energies agreed within 0.13 meV per atom in nine of ten, but about one magnetic run in fifty ended in another state."}, "notes": ["A learned potential took the relaxation's first steps, and DFT finished it. No distortion of lower symmetry was looked for, except any that an order of spins or orbitals brings, so the crystal may be unstable against one.", "The hull is built from a list of measured and predicted phases of these elements, in the same method. Most of those were relaxed by a learned potential and then loosely by DFT, which in a few left the potential's cell as it was.", "A label such as Ho1 counts that element's sites, in the structure's order.", "Our list of phases has no other structure of this formula, so none was compared.", "Ho is calculated as trivalent, with its 4f electrons held in the core, so their moment and levels are left out. Its PAW file is pslibrary's, regenerated with an added f projector that was set by agreement with VASP.", "Holding 4f in the core leaves false steps in formation energy from one lanthanide to the next. The energy above the hull mostly cancels these steps. A frozen 4f shell overstates the lanthanides' contraction. In our r²SCAN tests against measured cells, insulators' volumes were typically 2% too large with Pr or Nd and 1 to 2% too small with Dy to Tm, against 0.5% too large with Y, La or Lu."], "caution": "Some of these results are doubtful; see the notes after them.", "values": {"formation_energy_eV_per_atom": -2.027, "energy_above_hull_meV_per_atom": 2, "band_gap_eV": 0.44, "gap_is_direct": false, "least_direct_gap_eV": 0.84, "density_g_per_cm3": 9.63, "volume_Å3_per_atom": 14.34, "magnetic_order_without_4f_moments": "none", "dimensions_of_bonding": 3, "is_polar": false, "nearest_neighbours_Å": {"Ho–N": 2.42, "Y–N": 2.44}, "neighbours": {"Ho1": "6 N (2 at 2.42 and 4 at 2.43 Å), 10 Ho (2 at 3.43 and 8 at 3.44 Å) and 2 Y at 3.44 Å [HoN₆ octahedron]", "Ho2": "6 N (2 at 2.42 and 4 at 2.43 Å), 10 Ho (3 at 3.43 and 7 at 3.44 Å) and 2 Y at 3.44 Å [HoN₆ octahedron]", "Ho3": "6 N at 2.43 Å, 9 Ho at 3.44 Å and 3 Y at 3.44 Å [HoN₆ octahedron]", "Y": "6 N at 2.44 Å and 12 Ho at 3.44 Å [YN₆ octahedron]", "N1": "5 Ho (1 at 2.42 and 4 at 2.43 Å) and 1 Y at 2.44 Å", "N2": "5 Ho (1 at 2.42 and 4 at 2.43 Å) and 1 Y at 2.44 Å"}, "lowest_mixture_of_other_formulas": [{"formula": "HoN", "space_group": "Fm-3m", "share_of_atoms": 0.833, "formation_energy_eV_per_atom": -2.043, "structure_is_from": "the Materials Project"}, {"formula": "YN", "space_group": "Fm-3m", "share_of_atoms": 0.167, "formation_energy_eV_per_atom": -1.959, "structure_is_from": "the Materials Project"}], "energy_above_that_mixture_meV_per_atom": 2}, "structure": {"cell": {"a": 5.951, "b": 10.308, "c": 5.951, "beta": 109.47}, "sites": [["Ho", "2a", 0, 0, 0], ["Ho", "4g", 0, 0.3331, 0], ["Ho", "4h", 0, 0.1666, 0.5], ["Y", "2d", 0, 0.5, 0.5], ["N", "4i", 0.249, 0, 0.7508], ["N", "8j", 0.2492, 0.1673, 0.2494]], "relaxed_in": "r²SCAN", "before_relaxation": {"source": "a calculated one from the Alexandria database", "space_group": "C2/m", "cell": {"a": 5.983, "b": 10.364, "c": 5.983, "beta": 109.46}, "sites": [["Ho", "2a", 0, 0, 0], ["Ho", "4g", 0, 0.3332, 0], ["Ho", "4h", 0, 0.1667, 0.5], ["Y", "2d", 0, 0.5, 0.5], ["N", "4i", 0.2488, 0, 0.7508], ["N", "8j", 0.2491, 0.1674, 0.2493]]}}, "notes_on_the_results": {"notes": ["With a gap as narrow as this crystal's, r²SCAN can put the wrong valley lowest, as it does in Ge.", "Through their 6 N, Ho1 and Ho2 each share edges with 10 Ho and 2 Y, and corners with 4 Ho (Ho–N–Ho 180°) and 2 Y. Through its 6 N, Ho3 shares edges with 9 Ho and 3 Y, and corners with 6 Ho (Ho–N–Ho 180°). Through its 6 N, Y shares edges with 12 Ho, and corners with 6 Ho.", "The formation energy is relative to hcp Ho (taken without spin, though weak 5d moments would lower that metal by about 20 meV per atom in r²SCAN with 4f frozen), hcp Y (ferromagnetic in r²SCAN, unlike the real metal; the moments lower that metal by about 40 meV per Y atom) and N₂ molecules.", "No moments survive from a start with parallel spins.", "The band gap is indirect, from Γ to the zone-boundary point k = (0, 1, 0). The least direct gap lies at the zone-boundary point k = (0.5, 0.5, −0.5). Here k is in the reciprocal axes of the conventional cell.", "In r²SCAN, a gap as narrow as this crystal's is often half the real one, or less."]}, "run_times": {"relaxation_and_ground_state": ["The learned potential PET-OMat, first guess at the structure, which DFT may not use (12 atoms): 10 s on 4 vCPUs (AMD EPYC).", "Our DFT code, r²SCAN single point, 3 runs (12 atoms): from 23 s (4×4×4 k-mesh, spin-polarised) to 28 s (256 k-points) on 4 vCPUs (Intel Xeon), summing to 78 s.", "Our DFT code, r²SCAN relaxation (12 atoms, 5×5×5 k-mesh, 6 steps): 8 s on 16 vCPUs (Intel Xeon).", "Our DFT code, r²SCAN single point with band energies (12 atoms, 135 k-points, bands at 241 k-points): 17 s on 16 vCPUs (Intel Xeon).", "Our DFT code, r²SCAN single point with band energies (12 atoms, 135 k-points, bands at 47 k-points): 26 s on 4 vCPUs (Intel Xeon).", "Together these used 14 vCPU-minutes."]}}